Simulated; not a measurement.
{"formula": "TiNbO4", "space_group": "Cm", "property": "surface energy and work function", "of": {"face": "(1 1 -1)", "terminations": ["O, with 2 O at 0.10 Å beneath it as cut", "3 O, with Nb at 0.86 Å beneath it as cut"]}, "method": {"name": "r²SCAN on a slab", "program": "dft", "known_error": "In our r²SCAN tests on four faces of Fe and Ni, work functions were 0.25 to 1.0 eV too low, and Fe's mean surface energy matched measurement; other magnets' are untested."}, "notes": ["The slab was started in the crystal's magnetic order, and no other was tried at the face.", "The surface stress is rough: in our test on one face of a metal, it went from 0.8 to 1.9 N/m with the mesh and the thickness.", "The moments are sizes, for each element's outermost atoms, however deep those lie. Each is within a sphere whose radius is about 0.4 of its atom's shortest bond, so a change in that bond at the face changes the value by that alone.", "The cut breaks 7.1 Nb–O (2.01 to 2.08 Å) and 7.1 Ti–O (1.92 to 2.07 Å) bonds per nm², for the two new faces together.", "The slab's two sides differ, so its energy and stress are their means, and any pair of numbers is in the order of the terminations.", "The slab's atoms weren't shaken in DFT, so any distortion that orders the orbitals at the face may have been missed. In our tests with a U on six faces whose ions have a choice of orbitals, shaking lowered two surface energies, by 12 and 23%.", "The slab is bare and stoichiometric. A learned potential (PET-OMat) chose its cut and starting positions, from which r²SCAN relaxed it, with its middle held. A reconstruction may have been missed, and no other thickness was tried.", "The remaining notes are on the crystal's structure and ground state.", "Without a U, r²SCAN can turn an insulating oxide or halide with moments into a metal.", "r²SCAN can give a metal moments that are too large, or that the real one lacks, and can choose the wrong order."], "caution": "Some of these results are doubtful; see the notes after them.", "values": {"mean_surface_energy_J_per_m2": 0.95, "work_function_eV": [4.75, 4.65], "mean_tensile_surface_stress_averaged_over_directions_N_per_m": -0.6, "outer_atoms_move_out_from_slab_middle_A": [{"O": -0.1}, {"O": 0.03}], "moment_within_spheres_of_topmost_atoms_μB": [{"Ti": 0.39}, {"Ti": 0.07}], "their_moment_within_spheres_in_the_crystal_μB": [{"Ti": 0.03}, {"Ti": 0.31}]}, "structure": {"cell": {"a": 8.993, "b": 6.694, "c": 7.334, "beta": 114.33}, "sites": [["Ti", "2a", 0, 0, 0], ["Ti", "2a", 0.0275, 0, 0.5329], ["Ti", "2a", 0.3323, 0, 0.8425], ["Nb", "2a", 0.3523, 0, 0.3507], ["Nb", "2a", 0.6706, 0, 0.6633], ["Nb", "2a", 0.6818, 0, 0.1677], ["O", "2a", 0.1077, 0, 0.8204], ["O", "2a", 0.2431, 0, 0.5444], ["O", "2a", 0.4426, 0, 0.1485], ["O", "2a", 0.5758, 0, 0.8786], ["O", "2a", 0.7692, 0, 0.4757], ["O", "2a", 0.9045, 0, 0.2134], ["O", "4b", -0.0023, 0.2838, 0.51], ["O", "4b", 0.1673, 0.2002, 0.1762], ["O", "4b", 0.3455, 0.2981, 0.8513]], "relaxed_in": "r²SCAN", "starting_structure": "a calculated one from the Alexandria database", "slab": {"atoms": 108, "thickness_A": 14.2, "surface_cell": {"a": 5.61, "b": 15.24, "gamma": 96.1}}}, "ground_state": {"method": "r²SCAN", "program": "dft", "energy_above_hull_meV_per_atom": 22, "magnetic_order": "antiferromagnetic"}, "notes_on_the_results": {"notes": ["The final run, on a finer mesh than the relaxation's, leaves forces of up to 0.18 eV/Å, so the moves are rough.", "In r²SCAN+U (U = 1.4 eV on Ti) the crystal has a gap of 0.15 eV. Here it's relaxed and cut without the U, which our slabs keep only for closed shells, or for magnets with a clear gap. The slab's d or f electrons may still have settled in other orbitals than the crystal's, which isn't checked directly.", "Another cut of this face gives 0.99 J/m², as the mean of its two sides."]}, "run_times": {"this_property": ["The learned potential PET-OMat, first guess at the structure, which DFT may not use (36 atoms): 14 s on 4 vCPUs (AMD EPYC).", "The learned potential PET-OMat, screening and relaxations of candidate slabs, 5 runs: from 16 s (at most 96 atoms) to 14 min (at most 171 atoms, 10 faces) on 16 vCPUs (AMD EPYC), summing to 33 min.", "r²SCAN relaxation in a fixed cell (144 atoms, 15 k-points, spin-polarised, cell with vacuum, 8 steps): 5.5 min on 32 vCPUs (Intel Xeon).", "r²SCAN relaxation in a fixed cell, 6 runs (spin-polarised, cell with vacuum): from 4.7 min (36 atoms, 49 k-points, 11 steps) to 36 min (108 atoms, 21 k-points, 16 steps) on 16 vCPUs (Intel Xeon), summing to 97 min.", "r²SCAN single point, 2 runs (spin-polarised): 4.3 min (72 atoms, 250 k-points) and 9.7 min (144 atoms, 28 k-points, cell with vacuum) on 32 vCPUs (Intel Xeon).", "r²SCAN single point, 9 runs (spin-polarised): from 3.6 min (36 atoms, 500 k-points) to 26 min (108 atoms, 40 k-points, cell with vacuum) on 16 vCPUs (Intel Xeon), summing to 93 min.", "Together these used 70 vCPU-hours.", "These runs were for 6 cuts of its faces together."]}}